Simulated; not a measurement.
{"formula": "Ba3Ti2O7", "space_group": "I4/mmm", "property": "elastic stiffness", "method": {"name": "r²SCAN, from the stresses under small strains with the atoms relaxed, at 0 K", "program": "dft", "known_error": "In our tests of r²SCAN on semiconductors and insulators without moments, the bulk modulus was typically 6% from the measured one (167 crystals), and the shear modulus 4%, mostly too high (57)."}, "notes": ["The remaining notes are on the crystal's structure and ground state.", "The gap in r²SCAN is typically 20 to 30% too narrow, by our tests."], "caution": "Some of these results are doubtful; see the notes after them.", "values": {"bulk_modulus_GPa": null, "shear_modulus_GPa": null, "young_modulus_GPa": null, "poisson_ratio": null, "elastically_stable": null, "elastic_constants_GPa": null, "density_g_per_cm3": 6.01}, "structure": {"cell": {"a": 4.004, "c": 21.34}, "sites": [["Ba", "2a", 0, 0, 0], ["Ba", "4e", 0, 0, 0.1833], ["Ti", "4e", 0, 0, 0.405], ["O", "2b", 0, 0, 0.5], ["O", "4e", 0, 0, 0.3142], ["O", "8g", 0, 0.5, 0.0945]], "relaxed_in": "r²SCAN", "starting_structure": "a calculated one from the Alexandria database"}, "ground_state": {"method": "r²SCAN", "program": "dft", "energy_above_hull_meV_per_atom": 7, "magnetic_order": "none"}, "notes_on_the_results": {"notes": ["Two cells with opposite strains lie on average 0.76 meV per atom lower than they would if their stress were linear in the strain, so the stresses give no reliable elastic constants. That happens where the structure is a shallow saddle at 0 K, so that a small strain of either sign tips its atoms off their places.", "A linear fit to the stresses all the same gives, in GPa, C₁₁ = 238, C₁₂ = 80.0, C₁₃ = 77.1, C₃₃ = 204, C₄₄ = 41.7, C₆₆ = 106 (atoms relaxed under strains of about 1%, x along a and y in the plane of a and b). Hill's mean of those gives a bulk modulus of 127 GPa and a shear modulus of 63.3 GPa. These numbers may be far off, and don't count as results."]}, "run_times": {"this_property": ["r²SCAN relaxation in a fixed cell for the elastic constants, 2 runs (12 atoms, 100 k-points, 8 steps): 17 to 20 s each on 16 vCPUs (AMD EPYC).", "r²SCAN relaxation in a fixed cell for the elastic constants, 3 runs (12 atoms, 100 k-points): from 12 s (2 steps) to 28 s (6 steps) on 4 vCPUs (AMD EPYC), summing to 64 s.", "Together these used 14 vCPU-minutes."]}}